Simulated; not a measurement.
{"formula": "LiPaPN", "space_group": "P4/nmm", "property": "refractive index and optical absorption", "method": {"name": "r²SCAN with spin–orbit coupling, by independent particles, with the shift that would give HSE06's gap without the coupling, and without excitons, local fields or phonons", "program": "dft", "known_error": "In our tests it missed 15 measured gaps of compounds of Tl, Pb or Bi by 0.4 eV on average, mostly too low, and eight refractive indices were 4% too high."}, "notes": ["Each transition is smeared by 0.1 eV, which limits how well an onset is placed.", "r²SCAN misplaces the f levels of Pa, so the transitions from or to them are unreliable.", "The remaining notes are on the crystal's structure and ground state.", "Few compounds of Pa have been made, so a missing competing phase is likelier than usual.", "The ground state's two gaps alone don't show whether spin–orbit coupling has inverted the bands."], "caution": "The crystal's structure or ground state is in some doubt; see the notes after the results.", "values": {"refractive_index_at_long_wavelengths": 3.86, "electronic_permittivity": 14.9, "refractive_index_at_589_nm": 4.39, "refractive_index_at_589_nm_by_polarisation": {"across c": 4.35, "along c": 4.47}, "birefringence_at_long_wavelengths": 0.49, "birefringence_at_589_nm": 0.119, "abbe_number": null, "onset_of_direct_absorption_at_1_per_μm_eV": 0.67, "onset_above_band_gap_eV": 0.23, "onset_of_direct_absorption_at_10_per_μm_eV": 1.62, "direct_absorption_at_589_nm_per_μm": 34, "efficiency_of_an_ideal_solar_cell_0.5_μm_thick_by_direct_absorption_percent": 10.8}, "structure": {"origin_choice": 2, "cell": {"a": 3.821, "c": 8.618}, "sites": [["Li", "2a", 0.75, 0.25, 0], ["Pa", "2c", 0.25, 0.25, 0.3572], ["P", "2c", 0.25, 0.25, 0.811], ["N", "2b", 0.75, 0.25, 0.5]], "relaxed_in": "r²SCAN", "starting_structure": "a calculated one from the Alexandria database"}, "ground_state": {"method": "r²SCAN", "program": "dft", "energy_above_hull_meV_per_atom": 0, "magnetic_order": "none"}, "notes_on_the_results": {"notes": ["Every transition is moved up by 0.25 eV, which without the coupling would make the least direct gap 0.58 eV, as in HSE06. The coupling narrows r²SCAN's least direct gap by 0.04 eV, to 0.29 eV, which the shift makes 0.54 eV. It narrows r²SCAN's band gap by 0.08 eV, and the same change turns the 0.53 eV in HSE06 into 0.45 eV.", "Some polarisation reaches 1 per μm at 0.63 eV, and at 1.16 eV all of them do, a spread of 0.52 eV. By axis, it is first reached at 0.63 eV across c and 1.16 eV along c.", "Up to 8 eV, the mean ε₂, smoothed by 0.1 eV, has peaks of 17 at 2.5 eV and 8.5 at 7.0 eV.", "Light of 589 nm lies above the direct gap, so the index there is the real part of a complex one, which we haven't tested and which can change fast with the wavelength. The mean index doesn't rise from 656 nm to 486, where it is 4.69 and 3.84, so it has no Abbe number.", "Sunlight (AM1.5G) offers 66.8 mA/cm² above the band gap of 0.45 eV, of which a film 500 nm thick on a mirror, with no reflection at its front, absorbs 60.6 by direct transitions. With only the radiative loss of a perfect absorber with that gap, a film's efficiency would be 10.8%.", "Without the coupling, by the same functional and shift, absorption would reach 1 per μm at 0.80 eV, which is 0.27 eV above its band gap of 0.53 eV; the spread between polarisations would be 0.73 eV; at 589 nm the absorption would be 39 per μm and the index 4.68; a film's efficiency would be 13.7%.", "The remaining notes are on the crystal's structure and ground state.", "In r²SCAN, a gap as narrow as this crystal's is often half the real one, or less."]}, "run_times": {"this_property": ["r²SCAN single point (8 atoms, 72 k-points): 3 s on 4 vCPUs (AMD EPYC).", "HSE06 single point with band energies, 2 runs (8 atoms, 128 k-points): 38 s (bands at 2 k-points) and 56 s (bands at 3 k-points) on 16 vCPUs (Intel Xeon).", "HSE06 single point (8 atoms, 128 k-points): 31 s on 16 vCPUs (AMD EPYC).", "r²SCAN+SOC single point with band energies (8 atoms, 128 k-points, with a search for the band edges over many further k-points): 11 s on 16 vCPUs (Intel Xeon).", "r²SCAN+SOC ground state and band symmetries (8 atoms, 256 k-points): 13 s on 16 vCPUs (AMD EPYC).", "r²SCAN+SOC single point with independent-particle optics (8 atoms, 432 k-points, 27,648-point k-mesh for the optics, 102 empty bands): 14 min on 32 vCPUs (AMD EPYC).", "r²SCAN single point with independent-particle optics (8 atoms, 432 k-points, 27,648-point k-mesh for the optics, 77 bands): 72 s on 16 vCPUs (Intel Xeon).", "r²SCAN single point with independent-particle optics (8 atoms, 256 k-points, 128-point k-mesh for the optics, 77 bands, k·p interpolation between the k-points): 27 s on 4 vCPUs (AMD EPYC).", "Together these used 8.5 vCPU-hours."]}}